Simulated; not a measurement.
{"formula": "Ba3InAs3", "space_group": "Pnma", "property": "orbital make-up of the electronic states", "method": {"name": "r²SCAN+rVV10, with Löwdin's projections of the states", "program": "our DFT code", "known_error": "In our tests on 61 crystals, our DFT code and VASP agreed within 0.05 eV on a centre and 1 point on a share nine times in ten, but another choice of orbitals often changes a share by 10 to 60% of itself, and typically moves a centre by 0.1 eV, or by 0.3 for an early metal's d and 0.7 for a metal's p."}, "notes": ["Our DFT code projects the states on free atoms' orbitals, made orthogonal by Löwdin's method, and our own script averages over energy, so counts and shares are approximate.", "A shell's centre is the mean energy of the middle 80% of its filled states, over all its element's atoms, and its marks are the means around their 10% and 90% points. Its count includes its share of the bonds, so a formally empty shell has one too.", "Energies are from the valence-band top, and states are counted down to −17 eV. A shell may have gaps between its marks, so its centre is a mean and needn't be a level. Weight in a distant band can pull a mark far out, and the centre too.", "The shares of the highest filled and the lowest empty state are means over any states that are degenerate with them. Those within 0.3 eV can differ, since a flatter band nearby can outweigh that state.", "The rest of the states lies in shells that aren't named, such as most elements' outer s, or in no orbital, as between the atoms. Most metals' empty p shells aren't projected on, so their neighbours' counts and shares take in part of that weight.", "The empty d shell of Ba is projected on for the shares, and not for the counts.", "The d shell of Ba is wide enough to take in part of the neighbours' states, so its weight in the filled states can be too high.", "These states are calculated without spin–orbit coupling, which would split Ba 5p and In 5p."], "caution": "The crystal's structure or ground state is in some doubt; see the notes after the results.", "values": {"filled_shells": {"Ba 5p": {"electrons_per_atom": 6.0, "centre_eV": -13.16, "lower_mark_eV": -13.5, "upper_mark_eV": -12.4}, "In 5s": {"electrons_per_atom": 1.1, "centre_eV": -5.75, "lower_mark_eV": -10.3, "upper_mark_eV": -4.4}, "In 5p": {"electrons_per_atom": 2.0, "centre_eV": null, "lower_mark_eV": null, "upper_mark_eV": -1.5}, "As 4s": {"electrons_per_atom": 1.7, "centre_eV": -9.48, "lower_mark_eV": -11.2, "upper_mark_eV": -7.5}, "As 4p": {"electrons_per_atom": 4.5, "centre_eV": -1.31, "lower_mark_eV": -3.5, "upper_mark_eV": -0.4}}, "shares_within_0.3_eV_of_the_valence_band_top_percent": {"As 4p": 81, "Ba 5d": 14, "In 5p": 1, "the rest": 4}, "shares_within_0.3_eV_of_the_conduction_band_bottom_percent": {"Ba 5d": 37, "As 4p": 18, "In 5p": 17, "In 5s": 12, "As 4s": 7, "the rest": 8}, "shares_of_the_highest_filled_state_percent": {"As 4p": 85, "Ba 5d": 11, "the rest": 3}, "shares_of_the_lowest_empty_state_percent": {"Ba 5d": 50, "In 5p": 17, "As 4p": 15, "In 5s": 8, "As 4s": 4, "the rest": 6}}, "structure": {"cell": {"a": 13.985, "b": 4.617, "c": 14.43}, "sites": [["Ba", "4c", 0.0805, 0.25, 0.108], ["Ba", "4c", 0.2773, 0.25, 0.3001], ["Ba", "4c", 0.3641, 0.25, 0.0012], ["In", "4c", 0.0548, 0.25, 0.7031], ["As", "4c", 0.042, 0.25, 0.3507], ["As", "4c", 0.087, 0.25, 0.8853], ["As", "4c", 0.2336, 0.25, 0.628]], "relaxed_in": "r²SCAN+rVV10", "starting_structure": "a measured one from the Crystallography Open Database"}, "ground_state": {"method": "r²SCAN+rVV10", "program": "our DFT code", "energy_above_hull_meV_per_atom": 0, "magnetic_order": "none"}, "notes_on_the_results": {"notes": ["Part of In 5p lies far down, among the s bands, which pull its lower mark down to −11.0 eV, and can pull its centre too, which comes out at −3.99 eV, so neither is given as a value.", "The highest energy at which Ba 5p holds most of the states is −12.70 eV, and the next band begins 2.10 eV above that.", "The remaining notes are on the crystal's structure and ground state.", "Learned potentials relaxed some other structures of this formula and put them higher, and DFT didn't calculate them, so one may still be lower.", "At its size, the gap in r²SCAN+rVV10 is typically 20 to 40% too narrow, by our tests, and can be under half the real one."]}, "run_times": {"this_property": ["Our DFT code, r²SCAN+rVV10 single point with density of states, 2 runs (28 atoms, 63 k-points, 192-point k-mesh for the density of states): 1.8 to 2.3 min each on 16 vCPUs (AMD EPYC).", "Of these, the runs added for the analysis of the shells (methods run: r²SCAN+rVV10) used 37 vCPU-minutes.", "Of these, the runs added for the analysis of the band edges (methods run: r²SCAN+rVV10) used 28 vCPU-minutes.", "A calculation may also rest on runs that weren't added for it."]}}